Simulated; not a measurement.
{"formula": "Ca3Sn", "space_group": "P6_3/mmc", "property": "optical response and colour of a metal", "method": {"name": "r²SCAN", "program": "dft", "known_error": "In our tests on 21 metals, its reflectance near 633 nm missed the measured one by 4 percentage points in the median, but by 19 to 28 in copper, TiN and AuAl₂, and in an earlier test by 38 in VN."}, "notes": ["The spectrum is that of independent particles, without local fields or spin–orbit coupling. The free electrons' damping isn't calculated, but taken as 0.1 eV. The transitions between bands are smeared by 0.1 eV, and their lifetimes, which would smooth peaks and dips, are left out.", "A reflectance is a flat surface's at normal incidence, and the colour is that of its mirror reflection in daylight. They and ε are means over polarisations. The film is free-standing and has that mean ε, and the sunlight is AM1.5G. The sphere is far smaller than the wavelength, and a value for a range is a mean over photon energy.", "The lowest plasmon is taken as the first energy at which ε₁ rises through zero with an ε₂ under 2, or under 5 if that zero is sharp. The strongest peak of energy loss can lie far higher. Over 8 eV ε₁ often grazes zero, so the plasmon can be many eV wide, and another zero could have counted. Its energy hasn't been tested against measurement."], "values": {"unscreened_plasma_energy_of_free_electrons_eV": 2.13, "least_unscreened_plasma_energy_over_polarisations_eV": 1.97, "polarisation_of_plasmon_and_onset": "along c", "lowest_plasmon_eV": 10.97, "interband_onset_eV": null, "reflectance_percent": {"450 nm": 47, "550 nm": 58, "633 nm": 49, "650 nm": 48}, "permittivity_at_633_nm": {"ε1": 7.5, "ε2": 19}, "interband_ε2": {"0.5 eV": 14, "0.75 eV": 11, "1 eV": 8.8, "1.25 eV": 12, "1.5 eV": 18, "2 eV": 19, "3 eV": 9.0, "5 eV": 5.3}, "colour_CIELAB": {"L*": 79, "a*": -9, "b*": 6, "C*": 10}, "sunlight_absorbed_by_an_opaque_piece_percent": 52, "daylight_through_a_10_nm_film_percent": 21, "width_of_hyperbolic_range_eV": 0.0, "absorption_of_a_small_sphere_in_water_um2_per_um3": {"400 to 700 nm": 19, "700 to 1350 nm": 4.3}, "mean_interband_ε2_from_800_to_2500_nm": 12}, "structure": {"cell": {"a": 7.169, "c": 5.601}, "sites": [["Ca", "6h", 0.8275, 0.655, 0.25], ["Sn", "2c", "1/3", "2/3", 0.25]], "relaxed_in": "r²SCAN", "starting_structure": "a calculated one from the Alexandria database"}, "ground_state": {"method": "r²SCAN", "program": "dft", "energy_above_hull_meV_per_atom": 50, "magnetic_order": "none"}, "notes_on_the_results": {"notes": ["The free electrons' plasma energy is 2.13 eV (2.0 across c and 2.4 along c). The plasmon is given for light polarised along c, where the crystal conducts best. That polarisation's ε₁ first rises through zero at 0.93 eV, but with an ε₂ of 11 that is too damped to count as a plasmon. The lowest zero that is sharp, or has little loss, is the plasmon at 10.97 eV.", "Up to 8 eV, the mean ε₂ of the transitions between bands has local peaks of 24 at 2.2 eV and 7.7 at 4.2 eV. For light polarised along c, the ε₂ of the transitions between bands is already over 1 at 0.3 eV, the lowest energy that is looked at, so no onset is given. A clear window, in which it stays under 1 just above the plasmon, is looked for only where the plasmon lies under 5 eV.", "At 633 nm, depending on the polarisation, it reflects 51% across c and 45% along c, a contrast of 7 points by the unrounded values.", "The absorption of a small sphere of it in water has no strong, clear peak between 0.5 and 5 eV, but rises to 97 μm² per μm³ by 5 eV. The sphere's plasmon needs ε₁ near −3.5 and a small ε₂.", "From 3.80 eV to 4.30 eV, ε₁ is negative for one polarisation and positive for another, and that is the widest of several such stretches. But to count as hyperbolic it has to be larger in size than ε₂ in both, and no such range is 0.05 eV wide. Within that stretch it comes nearest at 3.89 eV, where ε is −1.0 + 6.4i across c and 0.88 + 5.2i along c."]}, "run_times": {"this_property": ["r²SCAN single point with independent-particle optics (8 atoms, 288 k-points, 146 bands, k·p interpolation between the k-points): 2.2 min on 4 vCPUs (Intel Xeon)."]}}